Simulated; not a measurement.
{"formula": "Nb3Br8", "space_group": "R-3m", "property": "effective masses", "method": {"name": "r²SCAN+rVV10 without spin–orbit coupling or phonons, as the bare bands' conductivity masses, averaged over each edge's carriers at 300 K", "program": "The DFT code and BoltzTraP2 26.3.1", "known_error": "We have no test on magnets or on bands as narrow as its electrons' and holes', whose masses depend strongly on the functional, and whose real carriers often hop as small polarons."}, "notes": ["A carrier's mass is the harmonic mean over directions.", "The distance to the next band is the least at one k-point, among the states within 0.1 eV of the edge.", "The moments are held in their order, which a real crystal may have lost at 300 K. Another order, even of nearly the same energy, can halve or double a heavy mass.", "Coordinates of k are in the reciprocal axes of the conventional cell.", "The remaining notes are on the crystal's structure and ground state.", "r²SCAN+rVV10 can choose the wrong magnetic order, or give one to a crystal that really has none."], "caution": "Some of these results are doubtful; see the notes after them.", "structure": {"cell": {"a": 7.087, "c": 39.099}, "sites": [["Nb", "18h", 0.1343, 0.8657, 0.4154], ["Br", "6c", 0, 0, 0.2151], ["Br", "6c", 0, 0, 0.3648], ["Br", "18h", 0.1636, 0.8364, 0.9546], ["Br", "18h", 0.1666, 0.8334, 0.5398]], "relaxed_in": "r²SCAN+rVV10", "starting_structure": "a measured one from the Crystallography Open Database"}, "values": {"electron_mass_mₑ": 7.2, "electron_masses_by_direction_mₑ": {"in the ab plane": 5.2, "along c": 33}, "electron_density_of_states_mass_mₑ": 9.6, "effective_density_of_conduction_states_at_300_K_per_cm3": 7.4e+20, "conduction_bottom_at": "zone-boundary point k = (0.5, 0, 0.5)", "distance_to_the_next_conduction_band_of_its_spin_eV": 0.19, "hole_mass_mₑ": 5.8, "hole_masses_by_direction_mₑ": {"in the ab plane": 7.7, "along c": 3.8}, "hole_density_of_states_mass_mₑ": 6.5, "effective_density_of_valence_states_at_300_K_per_cm3": 4.1e+20, "valence_top_at": "zone-boundary point k = (0, 0, 1.5)", "distance_to_the_next_valence_band_of_its_spin_eV": 0.7}, "ground_state": {"method": "r²SCAN+rVV10", "program": "dft", "energy_above_hull_meV_per_atom": 0, "magnetic_order": "antiferromagnetic"}, "notes_on_the_results": {"notes": ["The gap of these bands, 0.58 eV, is well under HSE06's, 1.16, so their edges may be other states than the real ones, or have other shapes.", "The remaining notes are on the crystal's structure and ground state.", "Where a spin is spread over several atoms, as here, the gap in r²SCAN+rVV10 was typically about half of HSE06's in our tests."]}, "run_times": {"this_property": ["r²SCAN+rVV10 single point with band energies, 6 runs (22 atoms, 81 k-points, spin-polarised): from 20 s (bands at 2 k-points) to 5.3 min (bands at 320 k-points) on 16 vCPUs (AMD EPYC), summing to 12 min.", "BoltzTraP2, band interpolation and Boltzmann transport (22 atoms, 8 bands, 107 irreducible k-points): 5 s on 4 vCPUs (Intel Xeon).", "Together these used 3.2 vCPU-hours."]}}